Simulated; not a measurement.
{"formula": "Mg2RhH5", "space_group": "P4/nmm", "property": "relaxed structure and formation energy", "method": {"name": "r²SCAN", "program": "dft", "known_error": "On compounds other than oxides and halides in our tests, it missed measured formation enthalpies by 0.06 eV per atom and volumes by 1.6% on average. Its competing phases and elements may have used any of our builds. Put on one zero, their energies agreed within 0.13 meV per atom in nine of ten, but about one magnetic run in fifty ended in another state."}, "notes": ["A learned potential took the relaxation's first steps, and DFT finished it. No distortion of lower symmetry was looked for, except any that an order of spins or orbitals brings, so the crystal may be unstable against one.", "The hull is built from a list of measured and predicted phases of these elements, in the same method. Most of those were relaxed by a learned potential and then loosely by DFT, which in a few left the potential's cell as it was.", "In our tests the cohesive energies of 22 transition metals missed by 0.4 eV per atom on average, and a compound carries its elements' errors in proportion.", "The formation energy leaves out zero-point energy, which matters with so much hydrogen.", "A label such as Mg1 counts that element's sites, in the structure's order.", "The formation energy is relative to hcp Mg, fcc Rh and H₂ molecules."], "caution": "Some of these results are doubtful; see the notes after them.", "values": {"formation_energy_eV_per_atom": -0.383, "energy_above_hull_meV_per_atom": 0, "cohesive_energy_eV_per_atom": 2.95, "band_gap_eV": 0.73, "gap_is_direct": false, "least_direct_gap_eV": 1.98, "density_g_per_cm3": 3.65, "volume_Å3_per_atom": 8.91, "magnetic_order": "none", "dimensions_of_bonding": 3, "is_polar": false, "nearest_neighbours_Å": {"Rh–H": 1.64, "Mg–H": 2.25}, "neighbours": {"Mg1": "12 H (4 at 2.29 and 8 at 2.46 Å) [MgH₁₂ cuboctahedron]", "Mg2": "8 H at 2.25 Å [distorted MgH₈ cube]", "Rh": "5 H (4 at 1.64 and 1 at 1.69 Å) [RhH₅ square pyramid]", "H1": "1 Rh at 1.69 Å and 4 Mg at 2.29 Å", "H2": "1 Rh at 1.64 Å and 4 Mg (2 at 2.25 and 2 at 2.46 Å)"}, "shortest_distances_of_other_pairs_Å": {"Mg–Rh": 2.83, "Mg–Mg": 3.23}, "lowest_mixture_of_other_formulas": [{"formula": "Mg2RhH4", "space_group": "I4/mmm", "share_of_atoms": 0.583, "formation_energy_eV_per_atom": -0.391, "structure_is_by_analogy": true}, {"formula": "Mg3Rh2H12", "space_group": "R3m", "share_of_atoms": 0.354, "formation_energy_eV_per_atom": -0.324, "structure_is_from": "our own calculations"}, {"formula": "MgH2", "space_group": "P4_2/mnm", "share_of_atoms": 0.062, "formation_energy_eV_per_atom": -0.265, "structure_is_from": "the Materials Project"}], "energy_above_that_mixture_meV_per_atom": -24}, "structure": {"origin_choice": 2, "cell": {"a": 4.571, "c": 6.825}, "sites": [["Mg", "2a", 0.75, 0.25, 0], ["Mg", "2b", 0.75, 0.25, 0.5], ["Rh", "2c", 0.25, 0.25, 0.2447], ["H", "2c", 0.25, 0.25, 0.9973], ["H", "8j", 0.0019, 0.0019, 0.7284]], "relaxed_in": "r²SCAN", "before_relaxation": {"source": "a guess, made by putting other elements into another crystal's structure, and relaxing or resizing it with learned potentials", "space_group": "P4/nmm", "origin_choice": 2, "cell": {"a": 4.588, "c": 6.81}, "sites": [["Mg", "2a", 0.75, 0.25, 0], ["Mg", "2b", 0.75, 0.25, 0.5], ["Rh", "2c", 0.25, 0.25, 0.244], ["H", "2c", 0.25, 0.25, 0.9974], ["H", "8j", 0.0004, 0.0004, 0.7307]]}}, "notes_on_the_results": {"notes": ["Through its 12 H, Mg1 shares faces with 6 Mg and 4 Rh, and corners with 12 Mg. Through its 8 H, Mg2 shares faces with 2 Mg, edges with 4 Mg and 4 Rh, and corners with 8 Mg. Through its 5 H, Rh shares faces with 4 Mg, and edges with 4 Mg.", "Learned potentials relaxed some other structures of this formula and put them higher, and DFT didn't calculate them, so one may still be lower. The nearest is in space group I4mm, and is estimated to lie about 10 meV per atom higher.", "The relaxed crystal is itself among the listed phases, one built by analogy with a form of Mg₂CoH₅.", "No moments survive from a start with parallel spins.", "The band gap is indirect, from Γ to M. The least direct gap lies at a point near k = (0.35, 0.35, 0). Here k is in the reciprocal axes of the conventional cell.", "At its size, the gap in r²SCAN is typically 20 to 40% too narrow, by our tests, and can be under half the real one."]}, "run_times": {"relaxation_and_ground_state": ["The learned potential PET-MAD, first guess at the structure, which DFT may not use (16 atoms): 11 s on 4 vCPUs (Intel Xeon).", "r²SCAN single point, 2 runs (16 atoms): 7 s (64 k-points, spin-polarised) and 8 s (256 k-points) on 4 vCPUs (AMD EPYC).", "r²SCAN relaxation (16 atoms, 150 k-points, 5 steps): 9 s on 4 vCPUs (AMD EPYC).", "r²SCAN single point with band energies (16 atoms, 150 k-points, bands at 108 k-points): 6 s on 16 vCPUs (AMD EPYC).", "r²SCAN single point with band energies, 2 runs (16 atoms, 150 k-points): 5 s (bands at 7 k-points) and 7 s (bands at 21 k-points) on 4 vCPUs (AMD EPYC).", "Together these used 4.7 vCPU-minutes."]}}